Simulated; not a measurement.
{"formula": "Pd2CuAg6", "space_group": "C2/m", "property": "optical response and colour of a metal", "method": {"name": "r²SCAN", "program": "dft", "known_error": "In our tests on 21 metals, its reflectance near 633 nm missed the measured one by 4 percentage points in the median, but by 19 to 28 in copper, TiN and AuAl₂, and in an earlier test by 38 in VN."}, "notes": ["The spectrum is that of independent particles, without local fields or spin–orbit coupling. The free electrons' damping isn't calculated, but taken as 0.1 eV. The transitions between bands are smeared by 0.1 eV, and their lifetimes, which would smooth peaks and dips, are left out.", "A reflectance is a flat surface's at normal incidence, and the colour is that of its mirror reflection in daylight. They and ε are means over polarisations. The film is free-standing and has that mean ε, and the sunlight is AM1.5G. The sphere is far smaller than the wavelength, and a value for a range is a mean over photon energy.", "r²SCAN puts the filled d bands of Ag too high, so any transitions from them begin too low, in a true metal by some tenths of an eV.", "The lowest plasmon is taken as the first energy at which ε₁ rises through zero with an ε₂ under 2, or under 5 if that zero is sharp."], "structure": {"cell": {"a": 8.962, "b": 4.016, "c": 8.486, "beta": 108.67}, "sites": [["Pd", "4i", 0.3337, 0, 0.4444], ["Cu", "2a", 0, 0, 0], ["Ag", "4i", 0.0018, 0, 0.3329], ["Ag", "4i", 0.3334, 0, 0.1089], ["Ag", "4i", 0.3353, 0, 0.7792]], "relaxed_in": "r²SCAN", "starting_structure": "a calculated one from the Alexandria database"}, "values": {"unscreened_plasma_energy_of_free_electrons_eV": 7.17, "least_unscreened_plasma_energy_over_polarisations_eV": 7.09, "polarisation_of_plasmon_and_onset": "none, as they are those of the mean ε", "lowest_plasmon_eV": null, "interband_onset_eV": null, "reflectance_percent": {"450 nm": 56, "550 nm": 62, "633 nm": 67, "650 nm": 68}, "permittivity_at_633_nm": {"ε1": -9.7, "ε2": 11}, "interband_ε2": {"0.5 eV": 27, "0.75 eV": 13, "1 eV": 11, "1.25 eV": 11, "1.5 eV": 11, "2 eV": 10, "3 eV": 7.2, "5 eV": 3.9}, "plasmonic_quality_−ε1/ε2_at_633_nm": 0.88, "colour_CIELAB": {"L*": 83, "a*": 1, "b*": 6, "C*": 6}, "sunlight_absorbed_by_an_opaque_piece_percent": 27, "daylight_through_a_10_nm_film_percent": 36, "width_of_hyperbolic_range_eV": 0.0, "absorption_of_a_small_sphere_in_water_um2_per_um3": {"400 to 700 nm": 27, "700 to 1350 nm": 4.3}, "mean_interband_ε2_from_800_to_2500_nm": 13}, "ground_state": {"method": "r²SCAN", "program": "dft", "energy_above_hull_meV_per_atom": 62, "magnetic_order": "none"}, "notes_on_the_results": {"notes": ["The free electrons' plasma energy is 7.17 eV (7.3 at 40° from a, 7.2 along b and 7.1 at 21° from c). The mean ε₁ first rises through zero at 6.87 eV, but with an ε₂ of 2.6 that is too damped to count as a plasmon. With such a loss a zero counts only if its width is under a fifth of its energy, and this one's width is more than that energy. The mean ε has no plasmon up to 24 eV.", "The mean ε₂ of the transitions between bands is already over 1 at 0.3 eV, the lowest energy that is looked at, so no onset is given.", "At 633 nm, depending on the polarisation, the reflectance runs from 63 to 69%, a contrast of 6 points.", "The absorption of a small sphere of it in water has no strong, clear peak between 0.5 and 5 eV, but rises to 99 μm² per μm³ by 5 eV. The sphere's plasmon needs ε₁ near −3.5 and a small ε₂.", "From 6.72 eV to 7.05 eV, ε₁ is negative for one polarisation and positive for another. But to count as hyperbolic it has to be larger in size than ε₂ in both, and no such range is 0.05 eV wide. Within that stretch it comes nearest at 6.93 eV, where ε is −0.09 + 2.6i at 33° from c and 0.09 + 2.4i at 52° from a."]}, "run_times": {"this_property": ["r²SCAN single point with independent-particle optics (9 atoms, 480 k-points, 240-point k-mesh for the optics, 140 bands, k·p interpolation between the k-points): 57 s on 16 vCPUs (Intel Xeon)."]}}